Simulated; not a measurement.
{"formula": "C12H32Cl2MgN4O6", "space_group": "P-1", "property": "band gap", "method": {"name": "HSE06, without phonons or spin–orbit coupling, but for the values that name the coupling", "program": "dft", "known_error": "In our tests on crystals of molecules or rare-gas atoms, HSE06's gap was 2 to 4.6 eV narrower than our G₀W₀'s and 3.8 narrower than one measured band gap, though 0.3 above one edge of absorption."}, "notes": ["Coordinates of k are in the reciprocal axes of the conventional cell."], "values": {"band_gap_eV": 5.9, "gap_type": "indirect", "valence_top_at": "zone-boundary point k = (0, 0, 0.5)", "conduction_bottom_at": "zone-boundary point k = (0.5, 0, 0)", "least_direct_gap_eV": 5.93, "least_direct_gap_at": "zone-boundary point k = (0.5, 0, 0)", "band_gap_with_spin_orbit_eV": 5.9}, "structure": {"cell": {"a": 7.847, "b": 7.966, "c": 8.748, "alpha": 90.56, "beta": 90.47, "gamma": 111.9}, "sites": [["N", "2i", 0.1028, 0.2206, 0.5593], ["N", "2i", 0.4664, 0.7589, 0.8022], ["H", "2i", 0.0453, 0.8174, 0.6474], ["H", "2i", 0.0648, 0.3571, 0.0861], ["H", "2i", 0.096, 0.8265, 0.2799], ["H", "2i", 0.076, 0.4106, 0.4062], ["H", "2i", 0.1088, 0.7174, 0.0216], ["H", "2i", 0.1271, 0.7202, 0.4936], ["H", "2i", 0.1953, 0.5709, 0.8134], ["H", "2i", 0.2631, 0.1075, 0.4351], ["H", "2i", 0.3125, 0.5666, 0.6415], ["H", "2i", 0.3092, 0.9196, 0.789], ["H", "2i", 0.3489, 0.3466, 0.447], ["H", "2i", 0.362, 0.2187, 0.6108], ["H", "2i", 0.3783, 0.354, 0.0804], ["H", "2i", 0.3691, 0.4771, 0.8115], ["H", "2i", 0.4282, 0.9091, 0.6195], ["H", "2i", 0.4495, 0.961, 0.219], ["Mg", "1a", 0, 0, 0], ["C", "2i", -0.005, 0.2768, 0.4498], ["C", "2i", 0.0365, 0.1623, 0.6963], ["C", "2i", 0.28, 0.2229, 0.5109], ["C", "2i", 0.3276, 0.5831, 0.7659], ["C", "2i", 0.3827, 0.2255, 0.12], ["C", "2i", 0.4374, 0.9165, 0.7447], ["O", "2i", 0.0303, 0.7554, 0.9531], ["O", "2i", 0.1164, 0.102, 0.7919], ["O", "2i", 0.2529, 0.0787, 0.0972], ["Cl", "2i", 0.2567, 0.6061, 0.1741]], "relaxed_in": "r²SCAN+rVV10", "starting_structure": "a measured one from the Crystallography Open Database"}, "ground_state": {"method": "r²SCAN+rVV10", "program": "dft", "energy_above_hull_meV_per_atom": 122, "band_gap_eV": 4.81, "magnetic_order": "none"}, "notes_on_the_results": {"notes": ["Spin–orbit coupling doesn't change the gap in r²SCAN on this structure, and so is taken not to change HSE06's."]}, "run_times": {"this_property": ["HSE06 single point with band energies (57 atoms, 18 k-points, bands at 6 k-points): 19 s on 32 vCPUs (AMD EPYC).", "r²SCAN single point, 2 runs (57 atoms): 7 s (3×3×3 k-mesh) and 18 s (90 k-points) on 16 vCPUs (AMD EPYC).", "r²SCAN single point with band energies, 2 runs (57 atoms, 3×3×3 k-mesh): 13 s (bands at 22 k-points) and 27 s (bands at 107 k-points) on 16 vCPUs (AMD EPYC).", "r²SCAN+SOC single point with band energies (57 atoms, 3×3×3 k-mesh, with a search for the band edges over many further k-points): 29 s on 16 vCPUs (AMD EPYC).", "Together these used 35 vCPU-minutes.", "Of these, the runs added for a study of the band edges with spin–orbit coupling (methods run: r²SCAN, r²SCAN+SOC) used 25 vCPU-minutes.", "A calculation may also rest on runs that weren't added for it."]}}